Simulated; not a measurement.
{"formula": "Ca3ZnAl4", "space_group": "Pmmn", "property": "electric field gradients and quadrupole couplings", "method": {"name": "r²SCAN", "program": "dft", "known_error": "In our tests on 74 crystals, 83 quadrupole couplings of various elements lay typically 10% from the measured ones, and within 25% four times in five, though small ones can be far off."}, "notes": ["The gradients are for atoms at rest. Vzz is the tensor's principal value of largest size. A coupling is the size of eQVzz/h, for the isotope's tabulated quadrupole moment Q (Stone, IAEA, INDC(NDS)-0833, 2021). A site's number counts its element's sites in the structure's order."], "caution": "Some of these results are doubtful; see the notes after them.", "structure": {"origin_choice": 2, "cell": {"a": 5.707, "b": 11.486, "c": 6.017}, "sites": [["Ca", "2a", 0.25, 0.25, 0.0388], ["Ca", "4e", 0.25, 0.5066, 0.6844], ["Zn", "2b", 0.25, 0.75, 0.8212], ["Al", "4e", 0.25, 0.6272, 0.1806], ["Al", "4f", 0.009, 0.25, 0.5314]], "relaxed_in": "r²SCAN", "starting_structure": "a calculated one from the Alexandria database"}, "values": {"sites": {"Ca1": {"Vzz_1e21_V_per_m2": 4.29, "asymmetry": 0.43, "isotope": "43Ca", "quadrupole_coupling_size_MHz": 4.23, "highest_NQR_line_MHz": 0.889}, "Ca2": {"Vzz_1e21_V_per_m2": -1.89, "asymmetry": 0.62, "isotope": "43Ca", "quadrupole_coupling_size_MHz": 1.86, "highest_NQR_line_MHz": 0.382}, "Zn": {"Vzz_1e21_V_per_m2": 4.46, "asymmetry": 0.86, "isotope": "67Zn", "quadrupole_coupling_size_MHz": 13.2, "highest_NQR_line_MHz": 3.56}, "Al1": {"Vzz_1e21_V_per_m2": -1.04, "asymmetry": 0.64, "Vzz_axis": "along c", "isotope": "27Al", "quadrupole_coupling_size_MHz": 3.69, "highest_NQR_line_MHz": 1.04}, "Al2": {"Vzz_1e21_V_per_m2": -1.25, "asymmetry": 0.0, "Vzz_axis": "along c", "isotope": "27Al", "quadrupole_coupling_size_MHz": 4.44, "highest_NQR_line_MHz": 1.33}}}, "ground_state": {"method": "r²SCAN", "program": "dft", "energy_above_hull_meV_per_atom": 49, "magnetic_order": "none"}, "notes_on_the_results": {"notes": ["At Al2, a coarser mesh of k-points changes the gradient by 5%.", "By Löwdin's projections, Al1's p orbital along the axis of Vzz holds 0.94 electrons, and the two across it 0.84 each on average; Al2's p orbital along the axis of Vzz holds 0.95 electrons, and the two across it 0.81 each on average. These counts move charge from anions to cations, so they compare only between sites with like neighbours, and to about 0.03 electron. In our tests an imbalance of under 0.2 electron followed the gradient poorly.", "At Ca1, Ca2 and Zn, a coarser mesh of k-points may change the gradient by up to a quarter, or by 0.04 × 10²¹ V/m² where it is small.", "Where the asymmetry is near 1, Vzz's sign and axis say little."]}, "run_times": {"this_property": ["r²SCAN single point with electric field gradients, 2 runs (16 atoms): 11 s (216 k-points) and 17 s (448 k-points) on 16 vCPUs (AMD EPYC).", "r²SCAN single point (16 atoms, 216 k-points): 16 s on 16 vCPUs (AMD EPYC).", "Together these used 12 vCPU-minutes."]}}